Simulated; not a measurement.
{"formula": "PtZnGe", "space_group": "P4/nmm", "property": "orbital make-up of the electronic states", "method": {"name": "r²SCAN, with Löwdin's projections of the states", "program": "our DFT code", "known_error": "In our tests on 61 crystals, our DFT code and VASP agreed within 0.05 eV on a centre and 1 point on a share nine times in ten, but another choice of orbitals often changes a share by 10 to 60% of itself, and typically moves a centre by 0.1 eV, or by 0.3 for an early metal's d and 0.7 for a metal's p."}, "notes": ["Our DFT code projects the states on free atoms' orbitals, made orthogonal by Löwdin's method, and our own script averages over energy, so counts and shares are approximate.", "A shell's centre is the mean energy of the middle 80% of its filled states, over all its element's atoms, and its marks are the means around their 10% and 90% points. Its count includes its share of the bonds, so a formally empty shell has one too.", "In our tests against measurement (in arXiv:1505.05245 and arXiv:2007.11150), r²SCAN put the d states of Zn and Cd 1.6 to 3.2 eV too high.", "Energies are from the Fermi level, and states are counted down to −12 eV, or −17 for Zn 3d, Ge 4s and Ge 4p. A shell may have gaps between its marks, so its centre is a mean and needn't be a level. Weight in a distant band can pull a mark far out, and the centre too.", "Densities of states are of both spins, and are converged to about 5%, except beside narrow peaks and in dips. Those at the Fermi level are averaged over about 0.1 eV, so beside a steep edge they take in its tail.", "The rest of the states lies in shells that aren't named, such as most elements' outer s, or in no orbital, as between the atoms. Most metals' empty p shells aren't projected on, so their neighbours' counts and shares take in part of that weight.", "These states are calculated without spin–orbit coupling, which would split Pt 5d."], "caution": "The crystal's structure or ground state is in some doubt; see the notes after the results.", "structure": {"origin_choice": 2, "cell": {"a": 3.571, "c": 7.365}, "sites": [["Pt", "2c", 0.25, 0.25, 0.2717], ["Zn", "2a", 0.75, 0.25, 0], ["Ge", "2c", 0.25, 0.25, 0.6246]], "relaxed_in": "r²SCAN", "starting_structure": "a calculated one from the Alexandria database"}, "values": {"filled_shells": {"Pt 5d": {"electrons_per_atom": 9.1, "centre_eV": -3.93, "lower_mark_eV": -6.3, "upper_mark_eV": -2.0}, "Zn 3d": {"electrons_per_atom": 10.0, "centre_eV": -7.62, "lower_mark_eV": -8.3, "upper_mark_eV": -6.8}, "Ge 4s": {"electrons_per_atom": 1.6, "centre_eV": -8.48, "lower_mark_eV": -11.5, "upper_mark_eV": -1.7}, "Ge 4p": {"electrons_per_atom": 2.7, "centre_eV": -4.19, "lower_mark_eV": -8.6, "upper_mark_eV": -0.8}}, "states_at_the_fermi_level_per_eV_per_atom": 0.28, "mean_states_per_eV_per_atom_in_ranges_from_the_fermi_level": {"−1.5 to 0 eV": 0.35, "−0.3 to 0 eV": 0.28, "0 to 0.3 eV": 0.26, "0 to 1.5 eV": 0.25}, "shares_at_the_fermi_level_percent": {"Ge 4p": 38, "Pt 5d": 22, "Ge 4s": 8, "Zn 3d": 1, "the rest": 31}, "states_at_the_fermi_level_per_eV_per_atom_of_its_element": {"Pt 5d": 0.19, "Zn 3d": 0.005, "Ge 4s": 0.069, "Ge 4p": 0.32}}, "ground_state": {"method": "r²SCAN", "program": "our DFT code", "energy_above_hull_meV_per_atom": 80, "magnetic_order": "none"}, "notes_on_the_results": {"notes": ["Within 1.5 eV of the Fermi level the density of states, per eV and atom and averaged over about 0.1 eV, is highest (0.46) at the lower end of that range. Within 1.5 eV of the Fermi level it is lowest (0.22) at +1.15 eV.", "The remaining notes are on the crystal's structure and ground state.", "Another structure of this formula, one from Alexandria in space group F-43m, lies 49 meV per atom below the crystal."]}, "run_times": {"this_property": ["Our DFT code, r²SCAN single point with density of states (6 atoms, 500 k-points, 2,916-point k-mesh for the density of states): 27 s on 4 vCPUs (AMD EPYC)."]}}